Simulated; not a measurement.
{"formula": "Mg2ScCr3Se8", "space_group": "R-3m", "property": "magnetocrystalline anisotropy and orbital moments", "method": {"name": "r²SCAN with spin–orbit coupling, in the projected form, by second variation, without the spins' canting", "program": "dft", "known_error": "On insulators with first-row d³ or high-spin d⁵ ions in our tests, it missed the measured anisotropy by up to 0.35 meV per magnetic atom. On eight of those in the DFT code, second variation missed by up to 0.13 meV, which was half of that crystal's measured value, and gave the wrong sign for one with a tiny anisotropy. r²SCAN has no unique form for spins that can tilt. On 60 random magnets with small cells, in the DFT code but with older PAW data and coarser k-meshes, the spin–orbit part in its multicollinear form, which we trust less, differed from the projected form's by a median of 21%, and had the other sign for 6."}, "notes": ["The anisotropy is for 0 K, and includes the dipolar energy. We haven't tested the orbital moments against measurements.", "An element's sites are numbered as they come in the structure.", "The remaining notes are on the crystal's structure and ground state.", "r²SCAN can choose the wrong magnetic order, or give one to a crystal that really has none."], "caution": "Some of these results are doubtful; see the notes after them.", "structure": {"cell": {"a": 7.665, "c": 18.763}, "sites": [["Mg", "6c", 0, 0, 0.3758], ["Sc", "3a", 0, 0, 0], ["Cr", "9d", 0.5, 0, 0.5], ["Se", "6c", 0, 0, 0.2376], ["Se", "18h", 0.155, 0.845, 0.0915]], "relaxed_in": "r²SCAN", "starting_structure": "a calculated one, made by putting other elements into a structure from the Materials Project or the Crystallography Open Database and relaxing it with the learned potential PET-OMat"}, "values": {"anisotropy_constant_MJ_per_m3": -0.038, "anisotropy_energy_meV_per_magnetic_atom": -0.025, "easy_plane_at_right_angles_to": "c", "direction_is_clear_of_the_known_error": false, "orbital_moments_μB": {"spins along c": {"Se1": 0.005, "Se2": 0.003}, "spins along a": {"Se1": 0.004, "Se2": 0.003}}}, "ground_state": {"method": "r²SCAN", "program": "dft", "energy_above_hull_meV_per_atom": 21, "magnetic_order": "antiferromagnetic"}, "notes_on_the_results": {"notes": ["In the calculated order, spins are parallel out to 3.83 Å, and opposed in half of the Cr–Cr pairs at 6.64 Å and in half at 7.66 Å. The real crystal's pattern can be another.", "Spin–orbit coupling is added to the collinear state by second variation. In r²SCAN the spin moments within atomic spheres are Cr ±2.94, Se1 ±0.10, Se2 ±0.06 μB. Without spin–orbit coupling, and on a rough k-mesh, the gap is about 1.4 eV.", "The spins come out lying in the plane at right angles to c. Along c they cost 0.0255 meV per magnetic atom more, so K = −0.0384 MJ/m³, to within about 0.0004 from the k-points and their smearing. K is less than semilocal functionals usually miss by in an insulator, so which direction is easier isn't settled.", "In meV per magnetic atom, the energy along a less that along c is made of +0.027 from spin–orbit coupling in second variation and −0.053 from the dipolar fields between the atoms (without a sample's shape). Half the change in each element's spin–orbit energy is Mg +0.000, Sc +0.000, Cr +0.021, Se +0.006. That splits what two elements cause together equally between them, and would add up to the first part if second order were exact.", "Orbital moments are means over a site's atoms, projected on orthogonalised (Löwdin) atomic orbitals, in second variation, and positive where parallel to the atom's spin.", "The dipolar part is summed over the spin density of the run without spin–orbit coupling. It leaves out each atom's field on itself, taking an atom to be all the points that lie nearest to it. With touching spheres as the atoms, it would be −0.052 meV per magnetic atom, in place of −0.053.", "In its projected form, r²SCAN sees the spin density only along the direction that is being tested, so a tilt of the spins away from that direction has no exchange field. Symmetry lets the spins cant when they lie along some of these directions. The projected form leaves out the energy of that canting, which can exceed the whole anisotropy, and reverse its sign. Second variation in the multicollinear form, which includes canting but can also give an ion a false anisotropy, above all one of spin ½, would make the whole energy along a less that along c −0.0260 meV per magnetic atom, in place of −0.0255.", "The finest k-mesh has 200 points, with a smearing of 0.05 eV. The directions are compared by their free energies at that smearing. The PAW data and the cutoff, of 528 eV, are the defaults of the DFT code.", "The remaining notes are on the crystal's structure and ground state.", "Without a U, the gap in r²SCAN of a compound with moments on an open d shell can be several times too narrow."]}, "run_times": {"this_property": ["r²SCAN single point (28 atoms, 25 k-points, spin-polarised): 19 s on 8 vCPUs (Intel Xeon).", "NumPy and SciPy, dipolar sum over the spin density: 26 s on 8 vCPUs (Intel Xeon).", "r²SCAN single point with force-theorem magnetic anisotropy, continued from the converged state, 3 runs (28 atoms, 25 k-points, spin-polarised): from 64 s to 4.2 min (200-point k-mesh for the non-self-consistent bands) on 8 vCPUs (Intel Xeon), summing to 8.4 min.", "Together these used 73 vCPU-minutes."]}}